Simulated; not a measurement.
{"material": "amorphous GaLuO₃ on 4H-SiC", "family": "amorphous insulators on GaN and silicon carbide", "design": {"channel": "4H-SiC", "host": "Ga", "guest": "Lu", "share": 0.5, "nitrogen": 0}, "what": "one periodic stack of amorphous GaLuO₃ and 4H-SiC(0001), with two interfaces", "formula": "Ga21Lu21C120H24O75Si120", "method": "Quenched from the melt with the learned potential PET-MAD, and partly relaxed in r²SCAN with the channel's inner planes held. The barriers use this stack's line-up, HSE06 edges for the channel, and dielectric-dependent PBE0 edges for the vibrating glass. The channel is two mirrored halves, whose backs are capped with hydrogen and face each other across a gap.", "check_against_measurements": {"summary": "Barriers for holes were compared with 18 photoemission values from three groups, mostly of simple oxides on GaN. A change of insulator within one group's values was 0.63 eV off, against 1.03 eV for predicting no change, but among the metal oxides alone it was hardly better than predicting no change. Barriers for electrons failed the same check (1.6 eV off, no better than no change), and oxynitrides, the interface's own dipole and the other properties are unchecked.", "properties": {"barrier for holes": {"bar": "missed, with an error in a change of 0.63 eV, where 0.5 was allowed and predicting no change gives 1.03", "least_change_taken_as_resolved": "0.65 eV"}}, "failed": {"barrier for electrons": "an error in a change of 1.63 eV, against a bar of 0.50 and 1.60 for predicting no change"}}, "known_limit": "Against 12 measured cases on GaN and SiC, ten of this method's conduction edges were within about 0.8 eV, as often high as low. MgO's was about 3 eV too low, and that of an oxide of Al and Ti 1.5 eV too high. So a change in the barrier for electrons between insulators was no better than predicting none.", "caveats": ["By our own rule, a cell is partly crystallised if its cations' strongest Bragg peak is over half a perfect crystal's. Glassy ones have 0.15 to 0.4 of it, and some lie between.", "The hybrid's gaps of these glasses can miss those of real films by about 2 eV either way. Silica's is 9.9 eV against a measured 8.9 (Afanas'ev and Stesmans, 2000), and MgO's barriers on GaN are 2.3 eV for holes and 0.1 for electrons, against a measured 1.2 and 2.8 (Supardan and colleagues, 2019)."], "quench_ps": 13.8, "partly_crystallised": false, "strongest_bragg_peak_of_the_cations": 0.304, "barriers_ev": {"electrons": -0.03, "holes": 2.117}, "r2scan_gap_at_one_k_point_ev": 2.436, "largest_force_left_ev_angstrom": 0.107, "structure_from_learned_potential": {"lattice_angstrom": [[9.228, 5.328, 0.0], [-9.228, 5.328, 0.0], [0.0, 0.0, 44.55]], "sites_fractional": [["Si", 0.9988, 0.5011, 0.6148], ["Si", 0.1651, 0.8366, 0.615], ["Si", 0.9959, 0.9956, 0.6172], ["Si", 0.1657, 0.3352, 0.6142], ["Si", 0.3327, 0.6672, 0.6137], ["Si", 0.3328, 0.1694, 0.6149], ["Si", 0.4976, 0.5042, 0.6159], ["Si", 0.6645, 0.8356, 0.6165], ["Si", 0.5001, 0.0014, 0.6145], ["Si", 0.6619, 0.3352, 0.6154], ["Si", 0.832, 0.6644, 0.6162], ["Si", 0.8338, 0.1696, 0.6155], ["C", 0.1651, 0.6687, 0.6012], ["C", 0.333, 0.0018, 0.6014], ["C", 0.1633, 0.1646, 0.6019], ["C", 0.3324, 0.5017, 0.6002], ["C", 0.5, 0.8349, 0.6012], ["C", 0.4978, 0.3365, 0.6012], ["C", 0.6667, 0.6699, 0.6022], ["C", 0.8318, 0.0005, 0.6022], ["C", 0.6657, 0.1692, 0.6013], ["C", 0.831, 0.4983, 0.6015], ["C", 0.9979, 0.8321, 0.6013], ["C", 0.9988, 0.3354, 0.601], ["Si", 0.166, 0.6669, 0.5585], ["Si", 0.3332, 0.0003, 0.5586], ["Si", 0.1658, 0.1658, 0.559], ["Si", 0.3335, 0.5003, 0.5583], ["Si", 0.5006, 0.8337, 0.5585], ["Si", 0.4996, 0.334, 0.5587], ["Si", 0.6669, 0.6677, 0.5592], ["Si", 0.833, 0.9996, 0.5592], ["Si", 0.6666, 0.1673, 0.5587], ["Si", 0.8327, 0.4995, 0.5588], ["Si", 0.9994, 0.8331, 0.5589], ["Si", 0.9995, 0.3336, 0.5585], ["C", 0.1667, 0.5, 0.5446], ["C", 0.3333, 0.8333, 0.5446], ["C", 0.1667, 1.0, 0.5446], ["C", 0.3333, 0.3333, 0.5446], ["C", 0.5, 0.6667, 0.5446], ["C", 0.5, 0.1667, 0.5446], ["C", 0.6667, 0.5, 0.5446], ["C", 0.8333, 0.8333, 0.5446], ["C", 0.6667, 1.0, 0.5446], ["C", 0.8333, 0.3333, 0.5446], ["C", 0.0, 0.6667, 0.5446], ["C", 0.0, 0.1667, 0.5446], ["Si", 0.1667, 0.5, 0.5021], ["Si", 0.3333, 0.8333, 0.5021], ["Si", 0.1667, 1.0, 0.5021], ["Si", 0.3333, 0.3333, 0.5021], ["Si", 0.5, 0.6667, 0.5021], ["Si", 0.5, 0.1667, 0.5021], ["Si", 0.6667, 0.5, 0.5021], ["Si", 0.8333, 0.8333, 0.5021], ["Si", 0.6667, 1.0, 0.5021], ["Si", 0.8333, 0.3333, 0.5021], ["Si", 0.0, 0.6667, 0.5021], ["Si", 0.0, 0.1667, 0.5021], ["C", 0.1667, 0.6667, 0.4879], ["C", 0.3333, 0.0, 0.4879], ["C", 0.1667, 0.1667, 0.4879], ["C", 0.3333, 0.5, 0.4879], ["C", 0.5, 0.8333, 0.4879], ["C", 0.5, 0.3333, 0.4879], ["C", 0.6667, 0.6667, 0.4879], ["C", 0.8333, 0.0, 0.4879], ["C", 0.6667, 0.1667, 0.4879], ["C", 0.8333, 0.5, 0.4879], ["C", 0.0, 0.8333, 0.4879], ["C", 0.0, 0.3333, 0.4879], ["Si", 0.1667, 0.6667, 0.4456], ["Si", 0.3333, 0.0, 0.4456], ["Si", 0.1667, 0.1667, 0.4456], ["Si", 0.3333, 0.5, 0.4456], ["Si", 0.5, 0.8333, 0.4456], ["Si", 0.5, 0.3333, 0.4456], ["Si", 0.6667, 0.6667, 0.4456], ["Si", 0.8333, 0.0, 0.4456], ["Si", 0.6667, 0.1667, 0.4456], ["Si", 0.8333, 0.5, 0.4456], ["Si", 0.0, 0.8333, 0.4456], ["Si", 0.0, 0.3333, 0.4456], ["C", 1.0, 0.5, 0.4316], ["C", 0.1667, 0.8333, 0.4316], ["C", 0.0, 0.0, 0.4316], ["C", 0.1667, 0.3333, 0.4316], ["C", 0.3333, 0.6667, 0.4316], ["C", 0.3333, 0.1667, 0.4316], ["C", 0.5, 0.5, 0.4316], ["C", 0.6667, 0.8333, 0.4316], ["C", 0.5, 1.0, 0.4316], ["C", 0.6667, 0.3333, 0.4316], ["C", 0.8333, 0.6667, 0.4316], ["C", 0.8333, 0.1667, 0.4316], ["Si", 1.0, 0.5, 0.3891], ["Si", 0.1667, 0.8333, 0.3891], ["Si", 0.0, 0.0, 0.3891], ["Si", 0.1667, 0.3333, 0.3891], ["Si", 0.3333, 0.6667, 0.3891], ["Si", 0.3333, 0.1667, 0.3891], ["Si", 0.5, 0.5, 0.3891], ["Si", 0.6667, 0.8333, 0.3891], ["Si", 0.5, 1.0, 0.3891], ["Si", 0.6667, 0.3333, 0.3891], ["Si", 0.8333, 0.6667, 0.3891], ["Si", 0.8333, 0.1667, 0.3891], ["C", 0.1667, 0.6667, 0.3749], ["C", 0.3333, 0.0, 0.3749], ["C", 0.1667, 0.1667, 0.3749], ["C", 0.3333, 0.5, 0.3749], ["C", 0.5, 0.8333, 0.3749], ["C", 0.5, 0.3333, 0.3749], ["C", 0.6667, 0.6667, 0.3749], ["C", 0.8333, 0.0, 0.3749], ["C", 0.6667, 0.1667, 0.3749], ["C", 0.8333, 0.5, 0.3749], ["C", 0.0, 0.8333, 0.3749], ["C", 0.0, 0.3333, 0.3749], ["H", 0.1667, 0.6667, 0.3509], ["H", 0.3333, 0.0, 0.3509], ["H", 0.1667, 0.1667, 0.3509], ["H", 0.3333, 0.5, 0.3509], ["H", 0.5, 0.8333, 0.3509], ["H", 0.5, 0.3333, 0.3509], ["H", 0.6667, 0.6667, 0.3509], ["H", 0.8333, 0.0, 0.3509], ["H", 0.6667, 0.1667, 0.3509], ["H", 0.8333, 0.5, 0.3509], ["H", 0.0, 0.8333, 0.3509], ["H", 0.0, 0.3333, 0.3509], ["Si", 0.0001, 0.5021, 0.002], ["Si", 0.1648, 0.837, 0.0009], ["Si", 0.0032, 0.0043, 0.9983], ["Si", 0.1712, 0.3361, 0.0002], ["Si", 0.3337, 0.6707, 0.0007], ["Si", 0.3355, 0.1712, 0.0008], ["Si", 0.5018, 0.5054, 0.001], ["Si", 0.6677, 0.8346, 0.0018], ["Si", 0.4968, 0.9969, 0.9985], ["Si", 0.6656, 0.3357, 0.0006], ["Si", 0.8357, 0.6708, 0.0016], ["Si", 0.8333, 0.1692, 0.9967], ["C", 0.1666, 0.6696, 0.0147], ["C", 0.335, 0.0027, 0.0139], ["C", 0.1683, 0.1685, 0.0144], ["C", 0.336, 0.505, 0.0145], ["C", 0.5007, 0.8356, 0.0145], ["C", 0.5015, 0.3377, 0.0144], ["C", 0.6686, 0.6689, 0.015], ["C", 0.8351, 0.0048, 0.0127], ["C", 0.6655, 0.1668, 0.0119], ["C", 0.8325, 0.5014, 0.0146], ["C", 0.9995, 0.8368, 0.0145], ["C", 0.9993, 0.3329, 0.0132], ["Si", 0.1668, 0.6672, 0.0569], ["Si", 0.3339, 0.0005, 0.0564], ["Si", 0.1666, 0.1666, 0.0565], ["Si", 0.3338, 0.5009, 0.0567], ["Si", 0.4999, 0.8339, 0.0567], ["Si", 0.5001, 0.334, 0.0569], ["Si", 0.6669, 0.667, 0.0571], ["Si", 0.8342, 0.0018, 0.0559], ["Si", 0.6665, 0.1662, 0.0557], ["Si", 0.833, 0.5002, 0.057], ["Si", 1.0, 0.8343, 0.0567], ["Si", 0.9993, 0.3322, 0.0561], ["C", 0.1667, 0.5, 0.0705], ["C", 0.3333, 0.8333, 0.0705], ["C", 0.1667, 1.0, 0.0705], ["C", 0.3333, 0.3333, 0.0705], ["C", 0.5, 0.6667, 0.0705], ["C", 0.5, 0.1667, 0.0705], ["C", 0.6667, 0.5, 0.0705], ["C", 0.8333, 0.8333, 0.0705], ["C", 0.6667, 1.0, 0.0705], ["C", 0.8333, 0.3333, 0.0705], ["C", 0.0, 0.6667, 0.0705], ["C", 0.0, 0.1667, 0.0705], ["Si", 0.1667, 0.5, 0.113], ["Si", 0.3333, 0.8333, 0.113], ["Si", 0.1667, 1.0, 0.113], ["Si", 0.3333, 0.3333, 0.113], ["Si", 0.5, 0.6667, 0.113], ["Si", 0.5, 0.1667, 0.113], ["Si", 0.6667, 0.5, 0.113], ["Si", 0.8333, 0.8333, 0.113], ["Si", 0.6667, 1.0, 0.113], ["Si", 0.8333, 0.3333, 0.113], ["Si", 0.0, 0.6667, 0.113], ["Si", 0.0, 0.1667, 0.113], ["C", 0.1667, 0.6667, 0.1272], ["C", 0.3333, 0.0, 0.1272], ["C", 0.1667, 0.1667, 0.1272], ["C", 0.3333, 0.5, 0.1272], ["C", 0.5, 0.8333, 0.1272], ["C", 0.5, 0.3333, 0.1272], ["C", 0.6667, 0.6667, 0.1272], ["C", 0.8333, 0.0, 0.1272], ["C", 0.6667, 0.1667, 0.1272], ["C", 0.8333, 0.5, 0.1272], ["C", 0.0, 0.8333, 0.1272], ["C", 0.0, 0.3333, 0.1272], ["Si", 0.1667, 0.6667, 0.1696], ["Si", 0.3333, 0.0, 0.1696], ["Si", 0.1667, 0.1667, 0.1696], ["Si", 0.3333, 0.5, 0.1696], ["Si", 0.5, 0.8333, 0.1696], ["Si", 0.5, 0.3333, 0.1696], ["Si", 0.6667, 0.6667, 0.1696], ["Si", 0.8333, 0.0, 0.1696], ["Si", 0.6667, 0.1667, 0.1696], ["Si", 0.8333, 0.5, 0.1696], ["Si", 0.0, 0.8333, 0.1696], ["Si", 0.0, 0.3333, 0.1696], ["C", 1.0, 0.5, 0.1836], ["C", 0.1667, 0.8333, 0.1836], ["C", 0.0, 0.0, 0.1836], ["C", 0.1667, 0.3333, 0.1836], ["C", 0.3333, 0.6667, 0.1836], ["C", 0.3333, 0.1667, 0.1836], ["C", 0.5, 0.5, 0.1836], ["C", 0.6667, 0.8333, 0.1836], ["C", 0.5, 1.0, 0.1836], ["C", 0.6667, 0.3333, 0.1836], ["C", 0.8333, 0.6667, 0.1836], ["C", 0.8333, 0.1667, 0.1836], ["Si", 1.0, 0.5, 0.2261], ["Si", 0.1667, 0.8333, 0.2261], ["Si", 0.0, 0.0, 0.2261], ["Si", 0.1667, 0.3333, 0.2261], ["Si", 0.3333, 0.6667, 0.2261], ["Si", 0.3333, 0.1667, 0.2261], ["Si", 0.5, 0.5, 0.2261], ["Si", 0.6667, 0.8333, 0.2261], ["Si", 0.5, 1.0, 0.2261], ["Si", 0.6667, 0.3333, 0.2261], ["Si", 0.8333, 0.6667, 0.2261], ["Si", 0.8333, 0.1667, 0.2261], ["C", 0.1667, 0.6667, 0.2402], ["C", 0.3333, 0.0, 0.2402], ["C", 0.1667, 0.1667, 0.2402], ["C", 0.3333, 0.5, 0.2402], ["C", 0.5, 0.8333, 0.2402], ["C", 0.5, 0.3333, 0.2402], ["C", 0.6667, 0.6667, 0.2402], ["C", 0.8333, 0.0, 0.2402], ["C", 0.6667, 0.1667, 0.2402], ["C", 0.8333, 0.5, 0.2402], ["C", 0.0, 0.8333, 0.2402], ["C", 0.0, 0.3333, 0.2402], ["H", 0.1667, 0.6667, 0.2642], ["H", 0.3333, 0.0, 0.2642], ["H", 0.1667, 0.1667, 0.2642], ["H", 0.3333, 0.5, 0.2642], ["H", 0.5, 0.8333, 0.2642], ["H", 0.5, 0.3333, 0.2642], ["H", 0.6667, 0.6667, 0.2642], ["H", 0.8333, 0.0, 0.2642], ["H", 0.6667, 0.1667, 0.2642], ["H", 0.8333, 0.5, 0.2642], ["H", 0.0, 0.8333, 0.2642], ["H", 0.0, 0.3333, 0.2642], ["O", 0.1695, 0.8388, 0.6529], ["Lu", 0.4349, 0.3871, 0.691], ["O", 0.0128, 0.1705, 0.8329], ["O", 0.4796, 0.8584, 0.8947], ["O", 0.2802, 0.4012, 0.7999], ["O", 0.6658, 0.3855, 0.8625], ["O", 0.1247, 0.1812, 0.702], ["O", 0.0074, 0.5131, 0.6528], ["O", 0.6023, 0.6104, 0.7075], ["O", 0.486, 0.972, 0.9613], ["O", 0.2202, 0.6649, 0.7055], ["O", 0.6777, 0.5184, 0.92], ["O", 0.1065, 0.479, 0.7692], ["Ga", 0.6808, 0.6824, 0.9411], ["O", 0.2969, 0.9656, 0.9133], ["Lu", 0.2165, 0.5606, 0.8123], ["O", 0.0526, 0.8993, 0.8236], ["O", 0.6564, 0.8433, 0.6549], ["Ga", 0.0876, 0.7571, 0.8092], ["O", 0.9505, 0.889, 0.7159], ["O", 0.1857, 0.3491, 0.9646], ["Lu", 0.6361, 0.9477, 0.9295], ["O", 0.901, 0.4447, 0.9115], ["O", 0.6481, 0.3343, 0.653], ["Lu", 0.7893, 0.7729, 0.6832], ["Lu", 0.6925, 0.5213, 0.7514], ["Ga", 0.1711, 0.6796, 0.6684], ["Lu", 0.16, 0.4961, 0.9374], ["O", 0.8304, 0.6508, 0.6524], ["O", 0.1976, 0.6818, 0.9126], ["O", 0.7804, 0.0067, 0.709], ["Ga", 0.6646, 0.146, 0.8608], ["Ga", 0.3509, 0.9106, 0.8792], ["O", 0.9091, 0.7039, 0.8768], ["Ga", 0.0011, 0.7675, 0.7351], ["O", 0.8682, 0.6057, 0.7146], ["O", 0.4021, 0.6569, 0.7536], ["Lu", 0.4452, 0.6867, 0.6923], ["O", 0.9775, 0.3554, 0.7088], ["Ga", 0.9383, 0.3757, 0.7499], ["O", 0.3514, 0.1883, 0.9641], ["Lu", 0.4416, 0.9971, 0.8054], ["O", 0.8174, 0.162, 0.9588], ["Ga", 0.833, 0.5071, 0.943], ["O", 0.6638, 0.8205, 0.9651], ["O", 0.6637, 0.4505, 0.7996], ["Lu", 0.1672, 0.1446, 0.8051], ["Ga", 0.3718, 0.1719, 0.7528], ["O", 0.9878, 0.9724, 0.6535], ["Lu", 0.2731, 0.4209, 0.7519], ["O", 0.665, 0.1838, 0.6951], ["Ga", 0.2971, 0.8302, 0.9409], ["O", 0.3258, 0.6786, 0.9638], ["O", 0.7607, 0.3593, 0.7438], ["Lu", 0.162, 0.0151, 0.6864], ["O", 0.2272, 0.7953, 0.8501], ["O", 0.8673, 0.1869, 0.7637], ["O", 0.16, 0.4843, 0.8572], ["O", 0.3327, 0.2884, 0.8471], ["Ga", 0.5004, 0.3495, 0.9423], ["O", 0.9899, 0.5015, 0.965], ["O", 0.4653, 0.3776, 0.7457], ["O", 0.9789, 0.5695, 0.8258], ["Lu", 0.061, 0.6039, 0.8746], ["Ga", 0.9614, 0.89, 0.8616], ["O", 0.8357, 0.1751, 0.652], ["Ga", 0.6896, 0.029, 0.6756], ["O", 0.3418, 0.1679, 0.6522], ["O", 0.516, 0.5134, 0.9633], ["O", 0.1873, 0.8954, 0.7265], ["O", 0.3281, 0.6734, 0.6506], ["Ga", 0.1082, 0.3311, 0.6868], ["O", 0.1639, 0.8454, 0.9645], ["Lu", 0.5851, 0.7848, 0.8616], ["O", 0.7276, 0.1316, 0.8983], ["Ga", 0.4574, 0.2633, 0.8706], ["O", 0.3905, 0.2716, 0.9084], ["O", 0.9281, 0.9909, 0.7825], ["O", 0.3645, 0.1435, 0.7979], ["O", 0.1919, 0.1773, 0.7578], ["Lu", 0.8306, 0.4152, 0.6876], ["Ga", 0.8562, 0.8136, 0.799], ["Lu", 0.6575, 0.0895, 0.738], ["O", 0.4668, 0.0979, 0.8599], ["O", 0.6654, 0.3488, 0.9627], ["Ga", 0.7155, 0.5691, 0.8795], ["O", 0.2569, 0.7882, 0.7911], ["Ga", 0.5412, 0.7531, 0.7815], ["O", 0.7787, 0.2558, 0.8288], ["Lu", 0.816, 0.0825, 0.8084], ["O", 0.4933, 0.5141, 0.652], ["O", 0.0722, 0.0416, 0.8861], ["Lu", 0.4896, 0.4768, 0.8186], ["Lu", 0.1763, 0.062, 0.9292], ["O", 0.4552, 0.0522, 0.7569], ["O", 0.947, 0.7224, 0.7761], ["O", 0.6044, 0.9464, 0.7804], ["Lu", 0.1406, 0.278, 0.8687], ["O", 0.5046, 0.8936, 0.7107], ["O", 0.797, 0.8541, 0.8382], ["Lu", 0.3245, 0.8163, 0.7406], ["O", 0.4546, 0.6771, 0.8196], ["O", 0.1736, 0.3434, 0.6499], ["Ga", 0.8772, 0.2622, 0.9212], ["O", 0.0569, 0.3019, 0.9106], ["Lu", 0.965, 0.0751, 0.7368], ["Ga", 0.7817, 0.4261, 0.824], ["O", 0.6884, 0.7905, 0.908], ["O", 0.393, 0.1668, 0.7057], ["O", 0.5657, 0.5735, 0.8617], ["O", 0.6142, 0.9806, 0.8385], ["O", 0.0151, 0.0079, 0.9624], ["O", 0.6716, 0.6875, 0.7825], ["Ga", 0.5022, 0.1552, 0.6734], ["O", 0.8305, 0.6647, 0.9638], ["O", 0.295, 0.4606, 0.704], ["O", 0.509, 0.0065, 0.652]]}, "structure_after_r2scan": {"lattice_angstrom": [[9.228, 5.328, 0.0], [-9.228, 5.328, 0.0], [0.0, 0.0, 44.55]], "sites_fractional": [["Si", 0.9991, 0.4999, 0.6144], ["Si", 0.1647, 0.833, 0.6148], ["Si", 0.9977, 0.9949, 0.617], ["Si", 0.1639, 0.3344, 0.6144], ["Si", 0.3323, 0.6661, 0.6125], ["Si", 0.3327, 0.1666, 0.615], ["Si", 0.4959, 0.5024, 0.6154], ["Si", 0.6641, 0.8335, 0.6154], ["Si", 0.4992, 0.9987, 0.6139], ["Si", 0.6613, 0.3335, 0.6159], ["Si", 0.8317, 0.6645, 0.6162], ["Si", 0.8317, 0.1673, 0.6159], ["C", 0.1646, 0.6668, 0.6005], ["C", 0.3321, 0.9992, 0.6011], ["C", 0.1643, 0.1649, 0.6022], ["C", 0.331, 0.4996, 0.5998], ["C", 0.4999, 0.8336, 0.6003], ["C", 0.4977, 0.3349, 0.6015], ["C", 0.6657, 0.6677, 0.6017], ["C", 0.8325, 0.9999, 0.6023], ["C", 0.6647, 0.168, 0.6013], ["C", 0.8303, 0.4973, 0.6018], ["C", 0.9985, 0.8312, 0.6011], ["C", 0.9966, 0.3328, 0.6009], ["Si", 0.1658, 0.6665, 0.5583], ["Si", 0.3329, 0.9997, 0.5586], ["Si", 0.1661, 0.1659, 0.5593], ["Si", 0.3331, 0.4997, 0.5582], ["Si", 0.5006, 0.8335, 0.5582], ["Si", 0.4997, 0.3338, 0.5589], ["Si", 0.6667, 0.6672, 0.5591], ["Si", 0.8334, 0.9998, 0.5593], ["Si", 0.6666, 0.1674, 0.5589], ["Si", 0.8324, 0.4991, 0.559], ["Si", 0.9996, 0.8329, 0.559], ["Si", 0.9989, 0.333, 0.5587], ["C", 0.1667, 0.5, 0.5446], ["C", 0.3333, 0.8333, 0.5446], ["C", 0.1667, 1.0, 0.5446], ["C", 0.3333, 0.3333, 0.5446], ["C", 0.5, 0.6667, 0.5446], ["C", 0.5, 0.1667, 0.5446], ["C", 0.6667, 0.5, 0.5446], ["C", 0.8333, 0.8333, 0.5446], ["C", 0.6667, 1.0, 0.5446], ["C", 0.8333, 0.3333, 0.5446], ["C", 0.0, 0.6667, 0.5446], ["C", 0.0, 0.1667, 0.5446], ["Si", 0.1667, 0.5, 0.5021], ["Si", 0.3333, 0.8333, 0.5021], ["Si", 0.1667, 1.0, 0.5021], ["Si", 0.3333, 0.3333, 0.5021], ["Si", 0.5, 0.6667, 0.5021], ["Si", 0.5, 0.1667, 0.5021], ["Si", 0.6667, 0.5, 0.5021], ["Si", 0.8333, 0.8333, 0.5021], ["Si", 0.6667, 1.0, 0.5021], ["Si", 0.8333, 0.3333, 0.5021], ["Si", 0.0, 0.6667, 0.5021], ["Si", 0.0, 0.1667, 0.5021], ["C", 0.1667, 0.6667, 0.4879], ["C", 0.3333, 0.0, 0.4879], ["C", 0.1667, 0.1667, 0.4879], ["C", 0.3333, 0.5, 0.4879], ["C", 0.5, 0.8333, 0.4879], ["C", 0.5, 0.3333, 0.4879], ["C", 0.6667, 0.6667, 0.4879], ["C", 0.8333, 0.0, 0.4879], ["C", 0.6667, 0.1667, 0.4879], ["C", 0.8333, 0.5, 0.4879], ["C", 0.0, 0.8333, 0.4879], ["C", 0.0, 0.3333, 0.4879], ["Si", 0.1667, 0.6667, 0.4456], ["Si", 0.3333, 0.0, 0.4456], ["Si", 0.1667, 0.1667, 0.4456], ["Si", 0.3333, 0.5, 0.4456], ["Si", 0.5, 0.8333, 0.4456], ["Si", 0.5, 0.3333, 0.4456], ["Si", 0.6667, 0.6667, 0.4456], ["Si", 0.8333, 0.0, 0.4456], ["Si", 0.6667, 0.1667, 0.4456], ["Si", 0.8333, 0.5, 0.4456], ["Si", 0.0, 0.8333, 0.4456], ["Si", 0.0, 0.3333, 0.4456], ["C", 1.0, 0.5, 0.4316], ["C", 0.1667, 0.8333, 0.4316], ["C", 0.0, 0.0, 0.4316], ["C", 0.1667, 0.3333, 0.4316], ["C", 0.3333, 0.6667, 0.4316], ["C", 0.3333, 0.1667, 0.4316], ["C", 0.5, 0.5, 0.4316], ["C", 0.6667, 0.8333, 0.4316], ["C", 0.5, 1.0, 0.4316], ["C", 0.6667, 0.3333, 0.4316], ["C", 0.8333, 0.6667, 0.4316], ["C", 0.8333, 0.1667, 0.4316], ["Si", 1.0, 0.5, 0.3891], ["Si", 0.1667, 0.8333, 0.3891], ["Si", 0.0, 0.0, 0.3891], ["Si", 0.1667, 0.3333, 0.3891], ["Si", 0.3333, 0.6667, 0.3891], ["Si", 0.3333, 0.1667, 0.3891], ["Si", 0.5, 0.5, 0.3891], ["Si", 0.6667, 0.8333, 0.3891], ["Si", 0.5, 1.0, 0.3891], ["Si", 0.6667, 0.3333, 0.3891], ["Si", 0.8333, 0.6667, 0.3891], ["Si", 0.8333, 0.1667, 0.3891], ["C", 0.1667, 0.6667, 0.3749], ["C", 0.3333, 0.0, 0.3749], ["C", 0.1667, 0.1667, 0.3749], ["C", 0.3333, 0.5, 0.3749], ["C", 0.5, 0.8333, 0.3749], ["C", 0.5, 0.3333, 0.3749], ["C", 0.6667, 0.6667, 0.3749], ["C", 0.8333, 0.0, 0.3749], ["C", 0.6667, 0.1667, 0.3749], ["C", 0.8333, 0.5, 0.3749], ["C", 0.0, 0.8333, 0.3749], ["C", 0.0, 0.3333, 0.3749], ["H", 0.1667, 0.6667, 0.3509], ["H", 0.3333, 0.0, 0.3509], ["H", 0.1667, 0.1667, 0.3509], ["H", 0.3333, 0.5, 0.3509], ["H", 0.5, 0.8333, 0.3509], ["H", 0.5, 0.3333, 0.3509], ["H", 0.6667, 0.6667, 0.3509], ["H", 0.8333, 0.0, 0.3509], ["H", 0.6667, 0.1667, 0.3509], ["H", 0.8333, 0.5, 0.3509], ["H", 0.0, 0.8333, 0.3509], ["H", 0.0, 0.3333, 0.3509], ["Si", 0.0009, 0.4997, 0.0021], ["Si", 0.1657, 0.8351, 0.0003], ["Si", 0.0034, 0.0011, 0.9981], ["Si", 0.1717, 0.3332, 0.0003], ["Si", 0.3344, 0.6676, 0.0006], ["Si", 0.3358, 0.1681, 0.0007], ["Si", 0.5024, 0.5018, 0.0006], ["Si", 0.6684, 0.8305, 0.0015], ["Si", 0.4983, 0.9938, 0.9983], ["Si", 0.6663, 0.3318, 0.0007], ["Si", 0.8368, 0.6673, 0.0013], ["Si", 0.834, 0.1655, 0.9968], ["C", 0.1675, 0.668, 0.0145], ["C", 0.3357, 0.0, 0.0136], ["C", 0.1685, 0.1658, 0.0143], ["C", 0.3369, 0.5023, 0.0143], ["C", 0.5018, 0.8325, 0.0144], ["C", 0.502, 0.3348, 0.0143], ["C", 0.6693, 0.6654, 0.0148], ["C", 0.8353, 0.0014, 0.0126], ["C", 0.6664, 0.1639, 0.012], ["C", 0.8331, 0.4985, 0.0146], ["C", 0.0004, 0.8341, 0.0142], ["C", 0.0001, 0.3307, 0.0133], ["Si", 0.1669, 0.6671, 0.0567], ["Si", 0.3339, 0.9999, 0.0562], ["Si", 0.1666, 0.1661, 0.0563], ["Si", 0.3343, 0.5006, 0.0566], ["Si", 0.5001, 0.8333, 0.0566], ["Si", 0.5001, 0.3336, 0.0567], ["Si", 0.667, 0.6662, 0.0569], ["Si", 0.8342, 0.0011, 0.0557], ["Si", 0.6665, 0.1655, 0.0557], ["Si", 0.833, 0.4997, 0.0569], ["Si", 0.0001, 0.8338, 0.0565], ["Si", 0.9994, 0.3317, 0.0561], ["C", 0.1667, 0.5, 0.0705], ["C", 0.3333, 0.8333, 0.0705], ["C", 0.1667, 1.0, 0.0705], ["C", 0.3333, 0.3333, 0.0705], ["C", 0.5, 0.6667, 0.0705], ["C", 0.5, 0.1667, 0.0705], ["C", 0.6667, 0.5, 0.0705], ["C", 0.8333, 0.8333, 0.0705], ["C", 0.6667, 1.0, 0.0705], ["C", 0.8333, 0.3333, 0.0705], ["C", 0.0, 0.6667, 0.0705], ["C", 0.0, 0.1667, 0.0705], ["Si", 0.1667, 0.5, 0.113], ["Si", 0.3333, 0.8333, 0.113], ["Si", 0.1667, 1.0, 0.113], ["Si", 0.3333, 0.3333, 0.113], ["Si", 0.5, 0.6667, 0.113], ["Si", 0.5, 0.1667, 0.113], ["Si", 0.6667, 0.5, 0.113], ["Si", 0.8333, 0.8333, 0.113], ["Si", 0.6667, 1.0, 0.113], ["Si", 0.8333, 0.3333, 0.113], ["Si", 0.0, 0.6667, 0.113], ["Si", 0.0, 0.1667, 0.113], ["C", 0.1667, 0.6667, 0.1272], ["C", 0.3333, 0.0, 0.1272], ["C", 0.1667, 0.1667, 0.1272], ["C", 0.3333, 0.5, 0.1272], ["C", 0.5, 0.8333, 0.1272], ["C", 0.5, 0.3333, 0.1272], ["C", 0.6667, 0.6667, 0.1272], ["C", 0.8333, 0.0, 0.1272], ["C", 0.6667, 0.1667, 0.1272], ["C", 0.8333, 0.5, 0.1272], ["C", 0.0, 0.8333, 0.1272], ["C", 0.0, 0.3333, 0.1272], ["Si", 0.1667, 0.6667, 0.1696], ["Si", 0.3333, 0.0, 0.1696], ["Si", 0.1667, 0.1667, 0.1696], ["Si", 0.3333, 0.5, 0.1696], ["Si", 0.5, 0.8333, 0.1696], ["Si", 0.5, 0.3333, 0.1696], ["Si", 0.6667, 0.6667, 0.1696], ["Si", 0.8333, 0.0, 0.1696], ["Si", 0.6667, 0.1667, 0.1696], ["Si", 0.8333, 0.5, 0.1696], ["Si", 0.0, 0.8333, 0.1696], ["Si", 0.0, 0.3333, 0.1696], ["C", 1.0, 0.5, 0.1836], ["C", 0.1667, 0.8333, 0.1836], ["C", 0.0, 0.0, 0.1836], ["C", 0.1667, 0.3333, 0.1836], ["C", 0.3333, 0.6667, 0.1836], ["C", 0.3333, 0.1667, 0.1836], ["C", 0.5, 0.5, 0.1836], ["C", 0.6667, 0.8333, 0.1836], ["C", 0.5, 1.0, 0.1836], ["C", 0.6667, 0.3333, 0.1836], ["C", 0.8333, 0.6667, 0.1836], ["C", 0.8333, 0.1667, 0.1836], ["Si", 1.0, 0.5, 0.2261], ["Si", 0.1667, 0.8333, 0.2261], ["Si", 0.0, 0.0, 0.2261], ["Si", 0.1667, 0.3333, 0.2261], ["Si", 0.3333, 0.6667, 0.2261], ["Si", 0.3333, 0.1667, 0.2261], ["Si", 0.5, 0.5, 0.2261], ["Si", 0.6667, 0.8333, 0.2261], ["Si", 0.5, 1.0, 0.2261], ["Si", 0.6667, 0.3333, 0.2261], ["Si", 0.8333, 0.6667, 0.2261], ["Si", 0.8333, 0.1667, 0.2261], ["C", 0.1667, 0.6667, 0.2402], ["C", 0.3333, 0.0, 0.2402], ["C", 0.1667, 0.1667, 0.2402], ["C", 0.3333, 0.5, 0.2402], ["C", 0.5, 0.8333, 0.2402], ["C", 0.5, 0.3333, 0.2402], ["C", 0.6667, 0.6667, 0.2402], ["C", 0.8333, 0.0, 0.2402], ["C", 0.6667, 0.1667, 0.2402], ["C", 0.8333, 0.5, 0.2402], ["C", 0.0, 0.8333, 0.2402], ["C", 0.0, 0.3333, 0.2402], ["H", 0.1667, 0.6667, 0.2642], ["H", 0.3333, 0.0, 0.2642], ["H", 0.1667, 0.1667, 0.2642], ["H", 0.3333, 0.5, 0.2642], ["H", 0.5, 0.8333, 0.2642], ["H", 0.5, 0.3333, 0.2642], ["H", 0.6667, 0.6667, 0.2642], ["H", 0.8333, 0.0, 0.2642], ["H", 0.6667, 0.1667, 0.2642], ["H", 0.8333, 0.5, 0.2642], ["H", 0.0, 0.8333, 0.2642], ["H", 0.0, 0.3333, 0.2642], ["O", 0.1707, 0.8304, 0.6527], ["Lu", 0.4865, 0.396, 0.6905], ["O", 0.0302, 0.1553, 0.8328], ["O", 0.4886, 0.8444, 0.8943], ["O", 0.2962, 0.3803, 0.7992], ["O", 0.6751, 0.363, 0.8634], ["O", 0.1199, 0.1573, 0.7016], ["O", 0.0088, 0.5126, 0.6521], ["O", 0.6225, 0.6146, 0.7052], ["O", 0.4892, 0.9667, 0.9612], ["O", 0.2323, 0.6352, 0.7039], ["O", 0.6837, 0.5073, 0.9199], ["O", 0.1243, 0.4568, 0.7683], ["Ga", 0.6855, 0.6734, 0.9411], ["O", 0.3071, 0.9556, 0.9126], ["Lu", 0.2316, 0.5399, 0.8113], ["O", 0.0604, 0.8736, 0.8235], ["O", 0.6553, 0.8378, 0.6535], ["Ga", 0.0993, 0.7347, 0.8082], ["O", 0.96, 0.8656, 0.7167], ["O", 0.1864, 0.3449, 0.9647], ["Lu", 0.6398, 0.9377, 0.9298], ["O", 0.9096, 0.4337, 0.9118], ["O", 0.6471, 0.3296, 0.6541], ["Lu", 0.8014, 0.7914, 0.6825], ["Lu", 0.7194, 0.4998, 0.7547], ["Ga", 0.1758, 0.6729, 0.669], ["Lu", 0.1578, 0.4872, 0.9375], ["O", 0.8293, 0.6572, 0.6522], ["O", 0.206, 0.6748, 0.9116], ["O", 0.7925, 0.9927, 0.7076], ["Ga", 0.6701, 0.1234, 0.8606], ["Ga", 0.3556, 0.8901, 0.8792], ["O", 0.9185, 0.6824, 0.8754], ["Ga", 0.0118, 0.7398, 0.7328], ["O", 0.8814, 0.5638, 0.7165], ["O", 0.416, 0.6387, 0.754], ["Lu", 0.4505, 0.6635, 0.6877], ["O", 0.9877, 0.3354, 0.7096], ["Ga", 0.9514, 0.3533, 0.751], ["O", 0.3518, 0.1824, 0.9639], ["Lu", 0.4501, 0.9725, 0.8047], ["O", 0.8196, 0.1561, 0.9589], ["Ga", 0.8354, 0.4962, 0.943], ["O", 0.665, 0.8115, 0.965], ["O", 0.6821, 0.438, 0.8021], ["Lu", 0.1841, 0.1289, 0.8044], ["Ga", 0.391, 0.159, 0.7518], ["O", 0.9949, 0.9731, 0.6532], ["Lu", 0.295, 0.404, 0.7511], ["O", 0.6636, 0.1695, 0.6967], ["Ga", 0.3014, 0.8218, 0.9411], ["O", 0.3255, 0.6722, 0.9636], ["O", 0.7668, 0.3242, 0.7503], ["Lu", 0.1724, 0.0041, 0.6858], ["O", 0.2391, 0.7763, 0.8489], ["O", 0.8825, 0.1633, 0.7644], ["O", 0.1747, 0.4669, 0.8565], ["O", 0.3447, 0.2693, 0.847], ["Ga", 0.503, 0.3407, 0.9423], ["O", 0.9927, 0.4994, 0.9651], ["O", 0.4933, 0.3674, 0.746], ["O", 0.993, 0.5467, 0.8249], ["Lu", 0.073, 0.5842, 0.8734], ["Ga", 0.9713, 0.8712, 0.8614], ["O", 0.825, 0.1699, 0.6526], ["Ga", 0.6806, 0.0106, 0.6766], ["O", 0.3443, 0.1601, 0.6521], ["O", 0.5181, 0.5063, 0.9626], ["O", 0.1956, 0.86, 0.7208], ["O", 0.3307, 0.6738, 0.649], ["Ga", 0.1278, 0.3194, 0.6883], ["O", 0.1673, 0.8445, 0.9635], ["Lu", 0.5967, 0.7681, 0.862], ["O", 0.7382, 0.1166, 0.8979], ["Ga", 0.4654, 0.2416, 0.8713], ["O", 0.3966, 0.2594, 0.9081], ["O", 0.9477, 0.974, 0.7831], ["O", 0.38, 0.1244, 0.7972], ["O", 0.2095, 0.1596, 0.7566], ["Lu", 0.844, 0.387, 0.6859], ["Ga", 0.873, 0.7955, 0.7989], ["Lu", 0.6726, 0.0752, 0.7391], ["O", 0.4744, 0.078, 0.8597], ["O", 0.6668, 0.3411, 0.9628], ["Ga", 0.7259, 0.5476, 0.8795], ["O", 0.2671, 0.7656, 0.7896], ["Ga", 0.5574, 0.7346, 0.7814], ["O", 0.7917, 0.2335, 0.8295], ["Lu", 0.8303, 0.0604, 0.8093], ["O", 0.4879, 0.511, 0.6516], ["O", 0.0793, 0.0218, 0.8864], ["Lu", 0.5036, 0.4597, 0.8193], ["Lu", 0.1799, 0.0435, 0.9303], ["O", 0.4615, 0.0273, 0.7552], ["O", 0.9614, 0.7017, 0.7748], ["O", 0.6163, 0.9273, 0.7797], ["Lu", 0.1537, 0.261, 0.8692], ["O", 0.5167, 0.8768, 0.7071], ["O", 0.8094, 0.8423, 0.8382], ["Lu", 0.3393, 0.7939, 0.7385], ["O", 0.4695, 0.6582, 0.8194], ["O", 0.1633, 0.3496, 0.6498], ["Ga", 0.884, 0.2496, 0.9209], ["O", 0.0643, 0.2923, 0.9099], ["Lu", 0.9748, 0.0537, 0.7371], ["Ga", 0.7961, 0.4034, 0.8252], ["O", 0.6974, 0.7822, 0.9082], ["O", 0.3978, 0.1574, 0.7057], ["O", 0.579, 0.5576, 0.8621], ["O", 0.6222, 0.9599, 0.838], ["O", 0.0148, 0.0022, 0.9622], ["O", 0.6894, 0.6711, 0.7824], ["Ga", 0.5038, 0.1428, 0.6736], ["O", 0.8334, 0.6576, 0.9635], ["O", 0.3195, 0.436, 0.7031], ["O", 0.5071, 0.9987, 0.6513]]}, "definitions": "The barrier for holes is the channel's valence edge less the insulator's, and that for electrons is the insulator's conduction edge less the channel's. By our own rule, the glass's valence edge passes over one filled level for every 20 anions, which in oxides usually puts it 0.2 to 0.7 eV under the highest, and with nitrogen can put it further. Its conduction edge passes over up to as many empty levels that are spread over fewer than ten atoms.", "run_times": ["r²SCAN and HSE06 on the channel's crystal (8 atoms): 8 s on 16 vCPUs (Intel Xeon).", "melt, quench and vibrations of the glass with PET-MAD, 6 runs (110 atoms): 928 to 1,923 s each on 4 vCPUs (Intel Xeon).", "r²SCAN relaxation of the glass in the DFT code, 6 runs (110 atoms): 192 to 613 s each on 16 vCPUs (AMD EPYC, Intel Xeon).", "levels of the glass in the DFT code, once with HSE06 and twice with dielectric-dependent PBE0, 6 runs (110 atoms): 527 to 960 s each on 16 vCPUs (AMD EPYC, Intel Xeon).", "melt and quench of the insulator on the channel with PET-MAD, 10 runs (285 atoms): 599 to 1,773 s each on 16 vCPUs (AMD EPYC, Intel Xeon).", "r²SCAN relaxation of the stack in the DFT code, 10 runs (381 atoms): 177 to 664 s each on 16 vCPUs (AMD EPYC, Intel Xeon)."]}